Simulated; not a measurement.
{"formula": "Mg6Ir2Zn", "space_group": "P4_2/mnm", "property": "electric field gradients and quadrupole couplings", "method": {"name": "r²SCAN", "program": "dft", "known_error": "These runs use's own PAW data, which differ from the ground state's."}, "notes": ["The gradients are for atoms at rest. Vzz is the tensor's principal value of largest size. A coupling is the size of eQVzz/h, for the isotope's tabulated quadrupole moment Q (Stone, IAEA, INDC(NDS)-0833, 2021). A site's number counts its element's sites in the structure's order.", "Spin–orbit coupling is left out, which can move the gradients at and beside Ir. In our tests it moved some heavy elements' by next to nothing, and Bi's in Bi₂Se₃ by over half."], "caution": "Some of these results are doubtful; see the notes after them.", "values": {"sites": {"Mg1": {"Vzz_1e21_V_per_m2": -0.43, "asymmetry": 0.72, "isotope": "25Mg", "quadrupole_coupling_size_MHz": 2.08, "highest_NQR_line_MHz": 0.577}, "Mg2": {"Vzz_1e21_V_per_m2": 1.72, "asymmetry": 0.25, "isotope": "25Mg", "quadrupole_coupling_size_MHz": 8.28, "highest_NQR_line_MHz": 2.45}, "Ir": {"Vzz_1e21_V_per_m2": -5.39, "asymmetry": 0.66, "Vzz_axis": "at right angles to c", "isotope": "191Ir", "quadrupole_coupling_size_MHz": 106, "highest_NQR_line_MHz": 57.0}, "Zn": {"Vzz_1e21_V_per_m2": 6.61, "asymmetry": 0.01, "isotope": "67Zn", "quadrupole_coupling_size_MHz": 19.5, "highest_NQR_line_MHz": 5.85}}}, "structure": {"cell": {"a": 8.445, "c": 4.245}, "sites": [["Mg", "4f", 0.3529, 0.3529, 0], ["Mg", "8i", 0.016, 0.3155, 0], ["Ir", "4g", 0.3189, 0.6811, 0], ["Zn", "2a", 0, 0, 0]], "relaxed_in": "r²SCAN", "starting_structure": "a calculated one from the Alexandria database"}, "ground_state": {"method": "r²SCAN", "program": "dft", "energy_above_hull_meV_per_atom": 80, "magnetic_order": "none"}, "notes_on_the_results": {"notes": ["At Ir, a coarser mesh of k-points changes the gradient by 10%.", "By Löwdin's projections in the DFT code, Ir's d orbitals hold 8.77 electrons, and dxy + dx²−y² − (dxz + dyz)/2 − dz² is 0.00, with z along the axis of Vzz. These counts move charge from anions to cations, so they compare only between sites with like neighbours, and to about 0.03 electron. A positive imbalance makes Vzz more positive, but uneven p orbitals, which aren't counted, often outweigh it.", "The gradient at Ir is less sure than the known error says.", "At Mg1, Mg2 and Zn, a coarser mesh of k-points may change the gradient by up to a quarter, or by 0.04 × 10²¹ V/m² where it is small."]}, "run_times": {"this_property": ["r²SCAN single point with electric field gradients (18 atoms, 648 k-points): 1.8 min on 4 vCPUs (Intel Xeon).", "r²SCAN single point with electric field gradients on a coarser k-mesh as a check (18 atoms, 300 k-points): 72 s on 4 vCPUs (Intel Xeon).", "r²SCAN single point (18 atoms, 300 k-points): 61 s on 4 vCPUs (Intel Xeon).", "Together these used 16 vCPU-minutes."]}}